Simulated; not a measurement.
{"property": "core-level binding energies and their shifts (XPS)", "surface": "Ru(0001), with a quarter layer of O in hcp hollows (2×2)", "species": "BuNH2 (butylamine), adsorbed whole. Its N is bonded to 1 Ru of the surface. It donates 1 hydrogen bond.", "structure_from": "r²SCAN+rVV10 in our DFT code relaxed it, after a search with a learned potential. It's the lowest structure found in which the adsorbate stays whole, and its reactions, which may lead lower, weren't searched for. In that functional it lies at -1.97 eV from the clean slab and the free adsorbate.", "series": ["Core levels after adsorption of ammonia and the primary amines, RNH2, on Ru(0001), with a quarter layer of O in hcp hollows (2×2), changing the group R", "Core levels after adsorption of butyl compounds, BuX, on Ru(0001), with a quarter layer of O in hcp hollows (2×2), changing the head group X", "Core levels after adsorption of BuNH2 on metals with adsorbed O, changing the metal, with its usual cover of O", "Core levels after adsorption of BuNH2 on the metals, nitrides and oxides that meet in selective deposition, changing the surface", "Core levels after adsorption of BuNH2 on Ru(0001), changing how the surface is ended"], "slab": "The slab was cut from the bulk crystal, with 4 atomic layers. The lowest 2 are held at the bulk's places. Here its cell has 64 Ru, 4 O, 4 C, N and 11 H in all, on 1.01 nm², which makes 0.99 of the added species per nm².", "definition": "A binding energy is the energy that takes one electron out of that atom's core shell, with the other electrons relaxed and the nuclei held, as in the main line of an X-ray photoelectron spectrum (XPS). It counts from the Fermi level. For a shift from a gas, the clean face's work function is added. A shift is this line less the other, so that a positive one is a higher binding energy. Its initial-state part is the change in the depth of the shell's Kohn–Sham level without a hole, and its final-state part is the rest, which is negative where the hole is better screened. Satellites, multiplets and vibrations are left out.", "method": "Plane-wave PAW DFT in VASP 6.6.1, in r²SCAN, RPBE and PBEsol, all on that one structure, with a cutoff of 450 eV, real-space projectors, Gaussian smearing of 0.15 eV, a shifted 3×3 mesh, and the Coulomb kernel cut off across the vacuum. The PAW files are Ru, O, C, N_GW and H. Each energy is the difference of two self-consistent total energies, with and without the hole (ΔSCF). The hole is spherical and has no spin, and the rest of the core is frozen. The runs have no spin. The electron goes to the Fermi level. Our own classical correction, for a charge and its mirror image with the calculated dipole, takes out the repulsion of the hole's periodic images. Charges are Bader's, from critic2, and count the hole's own. They're only a rough guide to a shift, since a hole makes its atom's basin swell, and the border between two atoms of one element moves easily. So a species' gain of Bader electrons overstates what the hole draws from the slab, most of all where its atom is bonded to the surface. A bond here is a distance within about 0.4 Å of the sum of two covalent radii.", "scale": "The calculation gives only differences, so each functional is made to match one measured line of each element, which no shift depends on: N 1s at 405.52 eV in NH3 gas (as given by Jana and Herbert, 2023); C 1s at 290.84 eV in CH4 gas (as given by Wang and Chong, 2025); Ru 3d5/2 at 280 eV from the Fermi level in ruthenium (as given by the X-Ray Data Booklet).", "known_errors": "Our lab check was on faces of metals, clean and with atoms or small molecules. r²SCAN missed 19 measured shifts of the substrate's own top atoms by 0.07 eV on average, or 20% of their mean size (RPBE by 0.06 eV and PBEsol by 0.06 eV), and by 0.1 at most, and had the right sign in 15 of the 15 of 0.2 eV or more. It missed 34 binding energies by 0.20 eV on average, or 0.05% (RPBE by 0.26 eV and PBEsol by 0.27 eV), and by 0.7 at most. In a change of those from one species or surface to another it missed by 0.29 eV, or 23% of the changes' mean size. That met our own marks. It had no case like this one, with such a species on this sort of substrate, so these values' errors may be larger. On the molecules by which we chose the PAW files, r²SCAN's shifts differed on average from those of all-electron PySCF, whose whole core relaxes, by 0.04 eV for N (1%; 8 molecules; 0.02 eV in the final-state part alone), 0.05 eV for C (1%; 10 molecules; 0.03 eV in the final-state part alone) and 0.34 eV for Ru (5%; 3 molecules; 0.07 eV in the final-state part alone). In tests on Al, Cu or Ru, a line moved by 0.02 eV on average and 0.07 at most with the holes twice as far apart, at the same coverage (6 holes, in PBEsol); by 0.01 eV on average and 0.02 at most with a finer k-mesh (6 holes, in PBEsol); by 0.04 eV on average and 0.14 at most with a cutoff of 600 eV and exact projectors (6 holes, in r²SCAN). At the top of a tall species the holes' distance moved one by 0.11 eV. No thicker slab of a metal was tested. No shift of a surface species from a free molecule was checked against measurements, and such a one also has the error of the face's vacuum level. The lines are for this coverage, and include the field of the species in the other cells. In three PBEsol tests outside metals, a quarter of the coverage moved a line by 0.14 to 0.37 eV, or 14 to 27% of the species' change to the vacuum level. A line also depends on its structure: bonds 0.02 Å shorter moved one molecule's Hf 4f by 0.22 eV.", "substrate": {"about": "Its own lines are of a hole in a supercell of 96 atoms of the bulk crystal, at the slab's calculated lattice. The scales' crystals have lattices of their own, so even a pure metal's line can differ a little from the one that sets its scale.", "binding_energy_eV": {"Ru 3d5/2": {"r²SCAN": 279.99, "RPBE": 280.0, "PBEsol": 279.99}}, "clean_face's_work_function_eV": {"r²SCAN": 5.21, "RPBE": 5.02, "PBEsol": 5.3}, "work_function_with_the_species_in_r²SCAN_eV": 4.22}, "lines": [{"line": "N 1s", "atom": "N1", "which_is": "N in BuNH2, bonded to 2 H and C, and to Ru of the surface", "atoms_like_it_with_itself": 1, "bond_lengths_ang": {"H": [1.02, 1.02], "C": [1.49], "surface Ru": [2.22]}, "hydrogen_bonds": ["donated to O, 2.26 Å from the H"], "height_over_the_clean_face's_outermost_heavy_atom_ang": 1.0, "binding_energy_eV": {"r²SCAN": 399.59, "RPBE": 399.64, "PBEsol": 399.62}, "shifts": [{"from": "free BuNH2's N bonded to 2 H and C", "eV": {"r²SCAN": 0.05, "RPBE": -0.05, "PBEsol": 0.12}, "initial-state_part_in_r²SCAN_eV": 2.98, "final-state_part_in_r²SCAN_eV": -2.93}], "in_r²SCAN": {"bader_charge_without_and_with_the_hole_e": [-1.18, -1.27], "species'_gain_of_bader_electrons_with_the_hole": 0.38, "correction_for_the_hole's_images_already_included_eV": -0.05}}, {"line": "C 1s", "atom": "C2", "which_is": "C in BuNH2, bonded to 2 H, N and C", "atoms_like_it_with_itself": 1, "bond_lengths_ang": {"H": [1.09, 1.1], "N": [1.49], "C": [1.51]}, "height_over_the_clean_face's_outermost_heavy_atom_ang": 2.0, "binding_energy_eV": {"r²SCAN": 285.61, "RPBE": 285.64, "PBEsol": 285.56}, "shifts": [{"from": "free BuNH2's C bonded to 2 H, N and C", "eV": {"r²SCAN": -0.45, "RPBE": -0.54, "PBEsol": -0.44}, "initial-state_part_in_r²SCAN_eV": 1.61, "final-state_part_in_r²SCAN_eV": -2.06}], "in_r²SCAN": {"bader_charge_without_and_with_the_hole_e": [0.31, -0.77], "species'_gain_of_bader_electrons_with_the_hole": 0.34, "correction_for_the_hole's_images_already_included_eV": -0.13}}, {"line": "C 1s", "atom": "C3", "which_is": "C in BuNH2, bonded to 2 H and 2 C", "atoms_like_it_with_itself": 2, "bond_lengths_ang": {"H": [1.09, 1.1], "C": [1.52, 1.52]}, "height_over_the_clean_face's_outermost_heavy_atom_ang": 2.9, "doubt": "With a hole in every cell the work function is under 2 eV, so the species probably draws too many electrons. In one such test, putting the holes twice as far apart cut those by 30%, and the line by 0.11 eV.", "binding_energy_eV": {"r²SCAN": 284.86, "RPBE": 284.97, "PBEsol": 284.82}, "shifts": [{"from": "free BuNH2's C bonded to 2 H and 2 C (the one at 290.58 eV in r²SCAN, 1.52 and 1.52 Å from its heavy neighbours)", "eV": {"RPBE": -0.54, "PBEsol": -0.52}, "initial-state_part_in_r²SCAN_eV": 0.97, "final-state_part_in_r²SCAN_eV": -1.48}], "in_r²SCAN": {"bader_charge_without_and_with_the_hole_e": [0.02, -1.07], "species'_gain_of_bader_electrons_with_the_hole": 0.25, "range_of_the_like_atoms'_initial-state_shifts_from_this_one_eV": [0.0, 0.17], "correction_for_the_hole's_images_already_included_eV": -0.3}}, {"line": "C 1s", "atom": "C4", "which_is": "C in BuNH2, bonded to 3 H and C", "atoms_like_it_with_itself": 1, "bond_lengths_ang": {"H": [1.09, 1.09, 1.1], "C": [1.52]}, "height_over_the_clean_face's_outermost_heavy_atom_ang": 2.9, "doubt": "With a hole in every cell the work function is under 2 eV, so the species probably draws too many electrons. In one such test, putting the holes twice as far apart cut those by 30%, and the line by 0.11 eV.", "binding_energy_eV": {"r²SCAN": 284.64, "RPBE": 284.75, "PBEsol": 284.55}, "shifts": [{"from": "free BuNH2's C bonded to 3 H and C", "eV": {"r²SCAN": -0.7, "RPBE": -0.74, "PBEsol": -0.73}, "initial-state_part_in_r²SCAN_eV": 0.85, "final-state_part_in_r²SCAN_eV": -1.55}], "in_r²SCAN": {"bader_charge_without_and_with_the_hole_e": [0.01, -1.11], "species'_gain_of_bader_electrons_with_the_hole": 0.25, "correction_for_the_hole's_images_already_included_eV": -0.29}}, {"line": "Ru 3d5/2", "atom": "Ru5", "which_is": "surface Ru bonded to 9 Ru, and to N of the species", "atoms_like_it_with_itself": 1, "bond_lengths_ang": {"Ru": "2.60 to 2.72", "species N": [2.22]}, "height_over_the_clean_face's_outermost_heavy_atom_ang": -1.2, "binding_energy_eV": {"r²SCAN": 279.7, "RPBE": 279.72, "PBEsol": 279.75}, "shifts": [{"from": "the substrate's own line", "eV": {"r²SCAN": -0.29, "RPBE": -0.27, "PBEsol": -0.25}, "initial-state_part_in_r²SCAN_eV": -0.27, "final-state_part_in_r²SCAN_eV": -0.02}], "in_r²SCAN": {"bader_charge_without_and_with_the_hole_e": [0.14, -0.16], "correction_for_the_hole's_images_already_included_eV": 0.0}}], "agreement_of_the_functionals": {"shifts_whose_sign_they_agree_on": 4, "shifts_whose_sign_they_disagree_on": 0, "other_shifts_within_0.1_eV_of_zero_in_one_or_more": 1, "their_mean_span": "0.08 eV, or 20% of the shifts' mean size"}, "clean_face's_top_atoms'_binding_energies_in_r²SCAN_eV": ["Ru bonded to O and 9 Ru, 1.1 Å deep: 280.10", "Ru bonded to 9 Ru, 1.2 Å deep: 279.49", "Ru bonded to 12 Ru, 3.2 Å deep: 280.20"], "structure": {"about": "In Å, with z along the outward normal. The atoms with lines are numbered, and the rest of the species and the slab's nearest atoms follow.", "cell_ang": [[10.788, 0.0, 0.0], [-5.394, 9.343, 0.0], [0.0, 0.0, 22.0]], "atoms": ["N1 0.00 0.00 0.00", "C2 0.99 -0.53 0.98", "C3 3.34 -0.23 1.87", "C4 4.58 0.66 1.82", "Ru5 0.23 -0.10 -2.21", "C 2.17 0.40 1.13", "H 4.90 0.82 0.78", "H 4.39 1.64 2.25", "H 5.42 0.21 2.36", "H 3.57 -1.20 1.41", "H 3.06 -0.43 2.91", "H 2.52 0.70 0.13", "H 1.86 1.33 1.62", "H 1.31 -1.51 0.63", "H 0.48 -0.66 1.95", "H -0.89 -0.47 0.14", "H -0.17 0.99 0.20", "O -2.44 -1.64 -1.03", "O 2.96 -1.68 -1.07", "O 0.24 2.99 -1.04", "Ru 2.95 -0.02 -2.19", "Ru 0.24 -1.68 -4.27", "Ru -1.13 0.69 -4.28", "Ru 1.61 0.69 -4.27", "Ru -1.03 -2.49 -2.19", "Ru -2.48 -0.01 -2.20", "Ru -1.20 2.21 -2.20", "Ru 1.67 2.20 -2.20", "Ru 1.51 -2.49 -2.19", "O 5.64 3.01 -1.05", "Ru 4.21 2.20 -2.19", "Ru -5.16 -0.10 -2.28"]}, "run_times": ["the ground state of a slab in VASP, in PBEsol and then RPBE and then r²SCAN (84 atoms): 1,476 s on 16 vCPUs (AMD EPYC).", "a core hole of a slab in VASP, in PBEsol and then RPBE and then r²SCAN, 5 runs (84 atoms): 1,230 to 2,101 s each on 16 vCPUs (AMD EPYC)."]}